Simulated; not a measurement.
{"formula": "CsNiBr3", "space_group": "P6_3/mmc", "property": "surface energy and band edges", "of": {"face": "(1 1 -2 0)", "termination": "half a plane of CsNiBr, with Br at 1.77 Å beneath it as cut"}, "method": {"name": "r²SCAN+U+rVV10 (U = 2.4 eV on Ni) on a slab, with HSE06 for the band edges that are marked so", "program": "dft", "known_error": "Magnets with a gap are untested, and on ten faces of other crystals ionisation energies were on average 0.8 eV too low in r²SCAN and 0.4 eV off in HSE06, and up to 1.7 and 1.1 too low. No slab in those tests had a U."}, "notes": ["The slab was started in the crystal's magnetic order, and no other was tried at the face.", "The band edges are the crystal's own, and leave out the face's states in the gap.", "The moments are sizes, for each element's outermost atoms, however deep those lie. Each is within a sphere whose radius is about 0.4 of its atom's shortest bond, so a change in that bond at the face changes the value by that alone.", "The cut leaves half of one plane on each side, and a face that ends in a whole plane can have very different values.", "The cut breaks 14.9 Cs–Br (3.73 to 3.85 Å) and 7.5 Ni–Br (2.57 Å) bonds per nm², for the two new faces together.", "With a U, the d or f electrons at a face may have several states, and no other was sought.", "The slab is bare and stoichiometric. A learned potential (PET-OMat) chose its cut and starting positions, from which r²SCAN+U+rVV10 relaxed it, with its middle held. A reconstruction may have been missed.", "The remaining notes are on the crystal's structure and ground state.", "In our tests on five chlorides and bromides, the gap in r²SCAN with a U was up to 1.5 eV too narrow.", "r²SCAN+U+rVV10 can choose the wrong magnetic order, or give one to a crystal that really has none."], "structure": {"cell": {"a": 7.453, "c": 6.225}, "sites": [["Cs", "2c", "1/3", "2/3", 0.25], ["Ni", "2a", 0, 0, 0], ["Br", "6h", 0.842, 0.684, 0.25]], "relaxed_in": "r²SCAN+U+rVV10 (U = 2.4 eV on Ni)", "starting_structure": "a measured one from the Crystallography Open Database", "slab": {"atoms": 60, "thickness_A": 22.4, "surface_cell": {"a": 6.22, "b": 12.91, "gamma": 90.0}}}, "values": {"surface_energy_J_per_m2": 0.43, "ionisation_energy_eV": 5.87, "electron_affinity_eV": 3.11, "ionisation_energy_hse06_eV": 6.29, "electron_affinity_hse06_eV": 2.61, "gap_at_face_eV": 1.85, "empty_surface_states_below_conduction_bottom_eV": 0.9, "tensile_surface_stress_averaged_over_directions_N_per_m": 0.0, "outer_atoms_move_out_from_slab_middle_A": {"Br": 0.53, "Cs": -0.25, "Ni": -0.53}, "moment_within_spheres_of_topmost_atoms_μB": {"Ni": 1.62}, "their_moment_within_spheres_in_the_crystal_μB": {"Ni": 1.63}}, "ground_state": {"method": "r²SCAN+U+rVV10", "program": "dft", "energy_above_hull_meV_per_atom": 0, "magnetic_order": "antiferromagnetic"}, "notes_on_the_results": {"notes": ["Another cut of this face gives 0.28 J/m²."]}, "run_times": {"this_property": ["The learned potential PET-OMat, first guess at the structure, which DFT may not use (20 atoms): 12 s on 4 vCPUs (AMD EPYC).", "The learned potential PET-OMat, screening and relaxations of candidate slabs, 4 runs: from 44 s (at most 96 atoms, 1 face) to 5.0 min (at most 96 atoms, 9 faces) on 16 vCPUs, summing to 11 min.", "r²SCAN+U+rVV10 relaxation in a fixed cell, 10 runs (spin-polarised, cell with vacuum): from 25 s (20 atoms, 9 k-points, 5 steps) to 6.9 min (100 atoms, 6 k-points, 5 steps) on 16 vCPUs, summing to 24 min.", "r²SCAN+U+rVV10 single point, 18 runs (spin-polarised): from 11 s (20 atoms, 24 k-points) to 5.5 min (100 atoms, 6 k-points, cell with vacuum) on 16 vCPUs, summing to 24 min.", "r²SCAN+U+rVV10 single point (20 atoms, 4 k-points, spin-polarised, cell with vacuum): 45 s on 4 vCPUs (AMD EPYC).", "r²SCAN+U+rVV10 single point with band energies, 6 runs (spin-polarised): from 9 s (20 atoms, 18 k-points, bands at 1 k-point) to 13 min (100 atoms, 6 k-points, bands at 14 k-points, cell with vacuum) on 16 vCPUs, summing to 32 min.", "HSE06 single point with band energies (20 atoms, 18 k-points, bands at 4 k-points, spin-polarised): 40 s on 32 vCPUs (AMD EPYC).", "HSE06 single point, 5 runs (spin-polarised, cell with vacuum): from 47 s (20 atoms, 4 k-points) to 14 min (60 atoms, 4 k-points) on 16 vCPUs, summing to 27 min.", "Together these used 32 vCPU-hours.", "These runs were for 5 cuts of its faces together."]}}